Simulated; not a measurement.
{"formula": "WMo2Br12", "space_group": "P-31m", "property": "electric field gradients and quadrupole couplings", "method": {"name": "r²SCAN+U+rVV10 (U = 3 eV on W and 2.7 eV on Mo)", "program": "dft", "known_error": "In our tests on 74 crystals, none a known magnet or with a U, 83 quadrupole couplings lay typically 10% from the measured ones, but small ones can be far off, and in four salts with nearly degenerate d orbitals Fe's Mössbauer splittings were mostly 1.6 to 3 times too large."}, "notes": ["The gradients are for atoms at rest. Vzz is the tensor's principal value of largest size. A coupling is the size of eQVzz/h, for the isotope's tabulated quadrupole moment Q (Stone, IAEA, INDC(NDS)-0833, 2021). A site's number counts its element's sites in the structure's order.", "Spin–orbit coupling is left out, which can move the gradients at and beside W. In our tests it moved some heavy elements' by next to nothing, and Bi's in Bi₂Se₃ by over half.", "We haven't compared a gradient at W with measurement, so the known error doesn't cover it.", "The gradients are those of the magnetic state, whose order, uneven filling of the orbitals or slight distortion can give a site a gradient or an asymmetry that the structure's symmetry forbids. Where it makes a site's atoms differ, the largest is given. An NQR line leaves out the hyperfine field of that order, which would split it.", "The remaining notes are on the crystal's structure and ground state.", "r²SCAN+U+rVV10 can choose the wrong magnetic order, or give one to a crystal that really has none."], "caution": "The crystal's structure or ground state is in some doubt; see the notes after the results.", "structure": {"cell": {"a": 6.486, "c": 12.058}, "sites": [["W", "1a", 0, 0, 0], ["Mo", "2d", "1/3", "2/3", 0.5], ["Br", "6k", 0.3104, 0, 0.1174], ["Br", "6k", 0.342, 0, 0.6262]], "relaxed_in": "r²SCAN+U+rVV10 (U = 3 eV on W and 2.7 eV on Mo)", "starting_structure": "a calculated one, made by putting other elements into a structure from the Materials Project or the Crystallography Open Database and relaxing it with the learned potential PET-OMat"}, "values": {"sites": {"W": {"Vzz_1e21_V_per_m2": 0.58, "asymmetry": 0.0}, "Mo": {"Vzz_1e21_V_per_m2": -0.32, "asymmetry": 0.0, "isotope": "95Mo", "quadrupole_coupling_size_MHz": 0.168, "highest_NQR_line_MHz": 0.05}, "Br1": {"Vzz_1e21_V_per_m2": 25.6, "asymmetry": 0.04, "Vzz_axis": "towards a neighbouring W", "isotope": "79Br", "quadrupole_coupling_size_MHz": 191, "highest_NQR_line_MHz": 95.7}, "Br2": {"Vzz_1e21_V_per_m2": -26.9, "asymmetry": 0.17, "Vzz_axis": "at 89° to its shortest bond (to Mo)", "isotope": "79Br", "quadrupole_coupling_size_MHz": 201, "highest_NQR_line_MHz": 101}}}, "ground_state": {"method": "r²SCAN+U+rVV10", "program": "dft", "energy_above_hull_meV_per_atom": 2, "magnetic_order": "antiferromagnetic"}, "notes_on_the_results": {"notes": ["By Löwdin's projections, Br1's p orbital along the axis of Vzz holds 1.60 electrons, and the two across it 1.80 each on average; Br2's p orbital along the axis of Vzz holds 1.93 electrons, and the two across it 1.70 each on average. These counts move charge from anions to cations, so they compare only between sites with like neighbours, and to about 0.03 electron. In our tests such counts followed large changes of a gradient, but not always those of about 10%.", "The remaining notes are on the crystal's structure and ground state.", "A U works against bonds between atoms of Mo or W, and favours moments in their place. In this crystal, atoms of Mo or W have moments, and their polyhedra share edges or faces. Not all such neighbours really bond. But if these do, their moments, their couplings and the gap may be false, and a form with shorter bonds may be more stable.", "The gap in r²SCAN+U+rVV10 may be too narrow, but a U on Mo or W can also open a gap in a crystal that is really a metal."]}, "run_times": {"this_property": ["r²SCAN+U+rVV10 single point with electric field gradients (15 atoms, 108 k-points, spin-polarised): 40 s on 16 vCPUs (Intel Xeon).", "r²SCAN+U+rVV10 single point (15 atoms, 108 k-points, spin-polarised): 46 s on 16 vCPUs (Intel Xeon).", "Together these used 23 vCPU-minutes."]}}